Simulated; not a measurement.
{"formula": "KAgCl4", "space_group": "C2/c", "property": "effective masses", "method": {"name": "r²SCAN+rVV10 without spin–orbit coupling or phonons, as the bare bands' conductivity masses, averaged over each edge's carriers at 300 K", "program": "The DFT code and BoltzTraP2 26.3.1"}, "notes": ["A carrier's mass is the harmonic mean over directions.", "The distance to the next band is the least at one k-point, among the states within 0.1 eV of the edge.", "Coordinates of k are in the reciprocal axes of the conventional cell.", "The remaining notes are on the crystal's structure and ground state.", "The gap of a halide in r²SCAN+rVV10 is typically 25 to 35% too narrow, by our tests."], "caution": "Some of these results are doubtful; see the notes after them.", "values": {"electron_mass_mₑ": 8.5, "electron_masses_by_direction_mₑ": {"at 12° from a": 4.5, "along b": 14, "at 12° from the normal to the ab plane": 16}, "electron_density_of_states_mass_mₑ": 9.4, "effective_density_of_conduction_states_at_300_K_per_cm3": 7.3e+20, "conduction_bottom_at": "zone-boundary point k = (1, 0, 0)", "distance_to_the_next_conduction_band_eV": 0.0, "hole_mass_mₑ": 3.4, "hole_masses_by_direction_mₑ": {"along b": 1.9, "at 4° from c": 3.5, "at 4° from the normal to the bc plane": 14}, "hole_density_of_states_mass_mₑ": 8.3, "effective_density_of_valence_states_at_300_K_per_cm3": 6e+20, "valence_top_at": "near k = (0.18, 0.39, 0.27)", "distance_to_the_next_valence_band_eV": 0.0}, "structure": {"cell": {"a": 12.324, "b": 5.558, "c": 9.383, "beta": 102}, "sites": [["K", "4e", 0, 0.2628, 0.25], ["Ag", "4c", 0.25, 0.25, 0], ["Cl", "8f", 0.0594, 0.2419, 0.9316], ["Cl", "8f", 0.2374, 0.4294, 0.6553]], "relaxed_in": "r²SCAN+rVV10", "starting_structure": "a calculated one from the Alexandria database"}, "ground_state": {"method": "r²SCAN+rVV10", "program": "dft", "energy_above_hull_meV_per_atom": 30, "magnetic_order": "none"}, "notes_on_the_results": {"on_the_method": {"known_error": "We have no test on bands as narrow as its electrons' and holes', whose masses depend strongly on the functional, and whose real carriers often hop as small polarons."}}, "run_times": {"this_property": ["r²SCAN+rVV10 single point with band energies, 5 runs (12 atoms, 30 k-points): from 8 s (bands at 57 k-points) to 21 s (bands at 320 k-points) on 16 vCPUs (Intel Xeon), summing to 78 s.", "r²SCAN+rVV10 single point with band energies (12 atoms, 30 k-points, bands at 1 k-point): 14 s on 4 vCPUs (Intel Xeon).", "BoltzTraP2, band interpolation and Boltzmann transport (12 atoms, 8 bands, 569 irreducible k-points): 8 s on 4 vCPUs (Intel Xeon).", "Together these used 22 vCPU-minutes."]}}